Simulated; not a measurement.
{"formula": "MgIn2SnAs4", "space_group": "I-42m", "property": "point defect", "of": {"defect": "Er on In's site"}, "method": {"name": "HSE06 supercell at one k-point, with the atoms held where r²SCAN+rVV10 left them after a search in PBEsol, and corrected for its size, with the 4f electrons of Er held in the core, as many as Er³⁺ has", "program": "VASP 6.6.1, with our DFT code for the band gap and the permittivities, and pydefect 0.10.1 for the correction", "known_error": "This sort of defect wasn't checked systematically, but donors' levels deeper than 0.1 eV were 0.3 eV from measured ones on average, and anion vacancies' 0.5 eV; any level at which the 4f shell of Er gains or loses an electron is missing, and so is any charge that needs one."}, "notes": ["Charges from +2 to −2 were calculated, in a supercell of 48 atoms whose images lie 11.3 Å apart. There, at one mean-value k-point, away from Γ, VASP relaxed 17 defect structures with PBEsol, and then, with r²SCAN+rVV10, the best at each charge that the defect held. A relaxation stops, often at its first step in the second functional, once it is predicted to gain under 4 meV more in the first or 8 meV in the second, and that gain is counted. One that runs out of steps may have up to 50 meV left. The size correction (after Kumagai and Oba) uses a static permittivity of 13.5 to 13.7 by axis.", "The 4f electrons of Er are held in the core, so any band edge, level or trapping that they would bring is left out.", "An electron that might trap itself beside it wasn't sought. Only the nearest neighbours are listed, so longer bonds may be left out."], "caution": "The crystal's structure or ground state is in some doubt; see the notes after the results.", "structure": {"cell": {"a": 6.075, "c": 12.02}, "sites": [["Mg", "2a", 0, 0, 0], ["In", "4d", 0, 0.5, 0.25], ["Sn", "2b", 0, 0, 0.5], ["As", "8i", 0.2493, 0.2493, 0.1229]], "relaxed_in": "r²SCAN+rVV10", "starting_structure": "a calculated one, made by putting other elements into a structure from the Materials Project or the Crystallography Open Database and relaxing it with the learned potential PET-OMat"}, "values": {"host_band_gap_eV": 0.92, "stable_charges": [0], "transition_levels": []}, "ground_state": {"method": "r²SCAN+rVV10", "program": "our DFT code", "energy_above_hull_meV_per_atom": 0, "magnetic_order": "none"}, "notes_on_the_results": {"notes": ["VASP then ran HSE06 on one of the defect's structures and on the perfect cell, with the atoms held. Those are the states that were stable in r²SCAN or might become so, and the hybrid hasn't tested any other charge. The valence-band top is the perfect cell's highest level, moved by r²SCAN's step from its k-point to the true top, and the gap of 0.9 eV is HSE06's by our DFT code. These values leave out spin–orbit coupling, which narrows the ground state's gap by 0.10 eV.", "The defect is neutral at every Fermi level, with no level found in the gap. No positive state was found to be stable in the gap. No negative state was found to be stable in the gap.", "Counting from the valence-band top, the study from r²SCAN+rVV10's energies, in the same gap, has no level in the gap.", "At a charge of 0, it has 4 As at 2.73 Å, where In had 4 As at 2.64 Å.", "The remaining notes are on the crystal's structure and ground state.", "At its size, the gap in r²SCAN+rVV10 is typically 20 to 40% too narrow, by our tests, and can be under half the real one."]}, "run_times": {"this_property": ["Our DFT code, r²SCAN single point, 2 runs (8 atoms): 7 s (75 k-points) and 7 s (200 k-points) on 4 vCPUs.", "Our DFT code, r²SCAN single point with band energies, 3 runs (8 atoms): from 8 s (5×5×5 k-mesh, bands at 3 k-points) to 20 s (5×5×5 k-mesh, bands at 70 k-points) on 4 vCPUs, summing to 36 s.", "Our DFT code, HSE06 single point (8 atoms, 75 k-points): 20 s on 16 vCPUs (AMD EPYC).", "Our DFT code, r²SCAN DFPT Γ-point phonons, permittivity and Born charges with their ground state (8 atoms, 200 k-points, further k-points of its own for the field's response): 6 s on one H100 GPU.", "pydefect, finite-size charge corrections, 16 runs: 2 to 3 s each on 4 vCPUs (AMD EPYC), summing to 33 s.", "Its runs, timed or not, include those on the perfect crystal, and the semilocal search for the defect's structures."]}}